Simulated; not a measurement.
{"formula": "SnNb(PO4)3", "space_group": "R3c", "property": "relaxed structure and formation energy", "method": {"name": "r²SCAN", "program": "dft", "known_error": "On oxides and halides in our tests, it missed measured formation enthalpies by 0.07 eV per atom and volumes by 1% on average. Its competing phases and elements may have used any of our builds. Put on one zero, their energies agreed within 0.13 meV per atom in nine of ten, but about one magnetic run in fifty ended in another state."}, "notes": ["A learned potential took the relaxation's first steps, and DFT finished it. No distortion of lower symmetry was looked for, except any that an order of spins or orbitals brings, so the crystal may be unstable against one.", "The values with spin–orbit coupling rest on a further run, with no atom moved. All the others leave it out.", "The hull is built from a list of measured and predicted phases of these elements, in the same method. Most of those were relaxed by a learned potential and then loosely by DFT, which in a few left the potential's cell as it was.", "In our tests the cohesive energies of 22 transition metals missed by 0.4 eV per atom on average, and a compound carries its elements' errors in proportion.", "A label such as O1 counts that element's sites, in the structure's order.", "Our list of phases has no other structure of this formula, so none was compared.", "The relaxed crystal is itself among the listed phases, one from the Materials Project.", "In a wide-gap oxide of Ti, V, Nb, Ta, Mo or W, the gap in r²SCAN is typically 0 to 15% below the measured edge of absorption, by our tests."], "structure": {"cell": {"a": 8.679, "c": 22.461}, "sites": [["Sn", "6a", 0, 0, -0.0006], ["Nb", "6a", 0, 0, 0.2125], ["P", "18b", 0.0028, 0.2862, 0.1044], ["O", "18b", 0.0368, 0.2013, 0.7609], ["O", "18b", 0.0392, 0.209, 0.0493], ["O", "18b", 0.1575, 0.4716, 0.1132], ["O", "18b", 0.1666, 0.4689, 0.8259]], "relaxed_in": "r²SCAN", "before_relaxation": {"source": "a calculated one from the Materials Project", "space_group": "R3c", "cell": {"a": 8.779, "c": 22.701}, "sites": [["Sn", "6a", 0, 0, 0], ["Nb", "6a", 0, 0, 0.2127], ["P", "18b", 0.0037, 0.2882, 0.1045], ["O", "18b", 0.0279, 0.1974, 0.7614], ["O", "18b", 0.0341, 0.2096, 0.0488], ["O", "18b", 0.1609, 0.4721, 0.1128], ["O", "18b", 0.1647, 0.4663, 0.8259]]}}, "values": {"formation_energy_eV_per_atom": -2.432, "energy_above_hull_meV_per_atom": 0, "cohesive_energy_eV_per_atom": 5.6, "band_gap_eV": 3.6, "gap_is_direct": false, "least_direct_gap_eV": 3.64, "density_g_per_cm3": 3.38, "volume_Å3_per_atom": 14.36, "magnetic_order": "none", "formation_energy_with_spin_orbit_eV_per_atom": -2.43, "band_gap_with_spin_orbit_eV": 3.59, "least_direct_gap_with_spin_orbit_eV": 3.61, "dimensions_of_bonding": 3, "is_polar": true, "nearest_neighbours_Å": {"P–O": 1.51, "Nb–O": 1.94, "Sn–O": 2.01}, "neighbours": {"Sn": "6 O at 2.01 Å [SnO₆ octahedron]", "Nb": "6 O (3 at 1.94 and 3 at 2.00 Å) [NbO₆ octahedron]", "P": "4 O (2 at 1.51, 1 at 1.54 and 1 at 1.55 Å)", "O1 and O4": "1 P at 1.54 to 1.55 Å and 1 Nb at 1.94 to 2.00 Å (P–O–Nb 154 to 156°)", "O2 and O3": "1 P at 1.51 Å and 1 Sn at 2.01 Å (P–O–Sn 151°)"}, "lowest_mixture_of_other_formulas": [{"formula": "SnP2O7", "space_group": "P-1", "share_of_atoms": 0.588, "formation_energy_eV_per_atom": -2.238, "structure_is_from": "the Materials Project"}, {"formula": "NbO(PO4)", "space_group": "P2_1/c", "share_of_atoms": 0.412, "formation_energy_eV_per_atom": -2.694, "structure_is_from": "the Materials Project"}], "energy_above_that_mixture_meV_per_atom": -6}, "notes_on_the_results": {"notes": ["Through its 6 O, Sn shares corners with 6 P. Through its 6 O, Nb shares corners with 6 P. Through its 4 O, P shares corners with 2 Sn and 2 Nb.", "The formation energy is relative to grey Sn, bcc Nb, black P (measured enthalpies usually start from red P or else from white P, which lies higher) and O₂ molecules.", "No moments survive from a start with parallel spins.", "The band gap is indirect, from Γ to the zone-boundary point k = (0, 0.5, 1). The least direct gap lies at Γ. Here k is in the reciprocal axes of the conventional cell."]}, "run_times": {"relaxation_and_ground_state": ["The learned potential PET-MAD, first guess at the structure, which DFT may not use (34 atoms): 15 s on 4 vCPUs (AMD EPYC).", "r²SCAN single point, 2 runs (34 atoms): 19 s (16 k-points) and 42 s (25 k-points, spin-polarised) on 4 vCPUs (AMD EPYC).", "r²SCAN single point (34 atoms, 108 k-points): 18 s on 16 vCPUs (AMD EPYC).", "r²SCAN relaxation (34 atoms, 25 k-points, 7 steps): 16 s on 16 vCPUs (AMD EPYC).", "r²SCAN single point with band energies, 3 runs (34 atoms, 25 k-points): from 12 s (bands at 19 k-points) to 23 s (bands at 35 k-points) on 16 vCPUs (AMD EPYC), summing to 48 s.", "r²SCAN+SOC single point with band energies (34 atoms, 16 k-points, bands at 9 k-points): 26 s on 16 vCPUs (AMD EPYC).", "Together these used 34 vCPU-minutes."]}}